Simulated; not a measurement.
{"formula": "FeAsSe", "space_group": "P2_1/c", "property": "large polarons", "method": {"name": "r²SCAN, by Fröhlich's model and Feynman's solution of it, from the band masses, the Born charges and the vibrations at Γ", "program": "our DFT code", "known_error": "In our tests on six simple semiconductors and halides, the electrons' coupling lay within 20% of the value that follows from measurements in five (listed by Devreese, arXiv:cond-mat/0004497) and was half of it in CuCl (whose measured phonon we took from memory), and holes, edges of d or f bands and compounds of Pb, Bi or Po weren't tested."}, "notes": ["Spin–orbit coupling is left out. Where an edge is made of the levels of As or Se, other than s levels, it can change that carrier's mass severalfold, and the other values change with the mass.", "Masses are in electron masses, at the polar phonons' energy from each band edge, and α is the Fröhlich coupling. The model leaves out short-range forces, which can trap a carrier whatever its α.", "Here k is in the reciprocal vectors of the cell that is given."], "caution": "Some of these results are doubtful; see the notes after them.", "values": {"electron_frohlich_coupling": 0.396, "electron_polaron_binding_meV": 17, "electron_polaron_mass_m_e": 2.8, "hole_frohlich_coupling": 0.439, "hole_polaron_binding_meV": 19, "hole_polaron_mass_m_e": 2.9, "mean_longitudinal_polar_phonon_meV": 42}, "structure": {"cell": {"a": 5.897, "b": 5.838, "c": 5.937, "beta": 112.9}, "sites": [["Fe", "4e", 0.2242, 0.0002, 0.2091], ["As", "4e", 0.3571, 0.6362, 0.123], ["Se", "4e", 0.1558, 0.1313, 0.8218]], "relaxed_in": "r²SCAN", "starting_structure": "a calculated one from the Materials Project"}, "ground_state": {"method": "r²SCAN", "program": "our DFT code", "energy_above_hull_meV_per_atom": 82, "magnetic_order": "none"}, "repeats": [{"of": "large polarons", "report": ["Large polarons: not repeated. In r²SCAN the least direct gap is only 0.74 eV, and under 1 eV VASP's response needs more k-points than we give it time for."]}], "notes_on_the_results": {"notes": ["ε∞ is 23.04 and ε₀ is 33.5, and 1/ε∞ − 1/ε₀, as a mean over directions, is 0.0135. The longitudinal polar modes that screen most lie between 35 and 46 meV.", "Electrons, at Γ: the conductivity mass is 2.6, and α uses ⟨√m⟩² = 2.7. Summed over the polar modes, α is 0.40, and with a mean phonon of 42 meV the length √(ħ/2mω) is 5.8 Å. That is only a few atomic spacings, so the model's values are rough. The polaron is bound by 16.7 meV, and its mass is 2.8.", "Holes, at the zone-boundary point k = (0.5, 0, 0): the conductivity mass is 2.6, and α uses ⟨√m⟩² = 3.2. Summed over the polar modes, α is 0.44, and with a mean phonon of 42 meV the length √(ħ/2mω) is 5.4 Å. That is only a few atomic spacings, so the model's values are rough. The polaron is bound by 18.6 meV, and its mass is 2.9. With the band's anisotropy, the coupling is taken to add to the polaron's mass as α = 0.60 would in a round band. By direction and band, the masses run from about 1.1 to 10 or more, so one mass stands for them only roughly. Another valley at the zone-boundary point k = (0, 0.5, 0.5), 0.09 eV further from the gap, is left out.", "With so narrow a calculated gap, ε∞ and a light band's mass can be far off, and the polarons' values with them.", "The remaining notes are on the crystal's structure and ground state.", "At its size, the gap in r²SCAN is typically 20 to 40% too narrow, by our tests, and can be under half the real one."]}, "run_times": {"this_property": ["Our DFT code, r²SCAN DFPT Γ-point phonons, permittivity and Born charges with their ground state (12 atoms, 192 k-points, further k-points of its own for the field's response): 84 s on 16 vCPUs (AMD EPYC).", "Our DFT code, r²SCAN single point with band energies, 2 runs (12 atoms, 128 k-points, bands at 105 k-points): 11 to 13 s each on 16 vCPUs (AMD EPYC).", "Our DFT code, r²SCAN single point with band energies, 2 runs (12 atoms, 128 k-points, bands at 20 k-points): 21 to 22 s each on 4 vCPUs (AMD EPYC).", "Together these used 32 vCPU-minutes."]}}